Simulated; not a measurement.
{"formula": "Ag2HgSiTe3Se", "space_group": "Cm", "property": "Seebeck coefficient against doping and temperature", "of": {"carriers": "holes"}, "method": {"name": "Boltzmann equation at a constant relaxation time, on HSE06's bands with spin–orbit coupling, as our own script fitted them to its levels and r²SCAN's", "program": "The DFT code and BoltzTraP2 26.3.1", "known_error": "In our tests on 16 doped crystals with gaps under 1 eV in r²SCAN, it missed 66 measured coefficients by 20 μV/K in the median, and nine in ten by under 70."}, "notes": ["BoltzTraP2 interpolated the bands from 380 k-points that symmetry leaves distinct, and misses further points near the edges by about 1 meV.", "Each mass is that of one parabolic band with as many holes and the same conductivity or Seebeck coefficient. Those are of the holes alone, and count the undoped crystal's own among them.", "The values without an axis are for grains of all orientations side by side. In so low a symmetry the axes are the conductivity's principal ones, which are found anew at each doping and temperature.", "While one sign of carrier conducts, the coefficient depends on how the relaxation time changes with energy, and not on its length. The second set of values has scattering in proportion to the density of states, which in doped crystals missed measurements by more, nearly always falling short, and sometimes had the wrong sign.", "Doping only moves the Fermi level in the static crystal's bands, which is crude at 10²¹ per cm³. Phonon drag and polarons are left out, and whether the crystal can be so doped or so heated isn't calculated.", "The remaining notes are on the crystal's structure and ground state.", "r²SCAN+rVV10 puts Cu's and Ag's filled d levels too high, so such a compound's gap is typically 0.6 to 1.1 eV too narrow, and can close."], "caution": "Some of these results are doubtful; see the notes after them.", "structure": {"cell": {"a": 8.889, "b": 8.701, "c": 7.447, "beta": 125.55}, "sites": [["Ag", "4b", 0, 0.2259, 0], ["Hg", "2a", 0.4059, 0, 0.4877], ["Si", "2a", 0.9628, 0, 0.532], ["Te", "2a", 0.3158, 0, 0.7897], ["Te", "4b", 0.3719, 0.2748, 0.27], ["Se", "2a", 0.8376, 0, 0.7218]], "relaxed_in": "r²SCAN+rVV10", "starting_structure": "a calculated one from the Open Quantum Materials Database"}, "values": {"net_doping_per_cm3": [1e+18, 1e+19, 1e+20, 1e+21], "seebeck_coefficient_microvolt_per_K": {"300 K": [364, 186, 76, 42], "600 K": [497, 306, 158, 79], "900 K": [502, 398, 227, 108]}, "seebeck_coefficient_with_scattering_by_density_of_states_microvolt_per_K": {"300 K": [284, 111, 13, 9], "600 K": [394, 203, 53, 12], "900 K": [310, 272, 102, 18]}, "seebeck_coefficient_by_axis_microvolt_per_K": {"best conducting": {"300 K": [361, 182, 69, 39], "600 K": [487, 296, 146, 70], "900 K": [490, 382, 211, 95]}, "second": {"300 K": [366, 190, 83, 43], "600 K": [506, 316, 165, 79], "900 K": [535, 406, 232, 109]}, "third": {"300 K": [374, 196, 96, 49], "600 K": [528, 339, 195, 100], "900 K": [480, 445, 273, 138]}}, "conductivity_over_relaxation_time_1e18_per_ohm_m_s": {"300 K": [0.087, 0.8, 5.7, 35], "600 K": [0.065, 0.62, 5.1, 34], "900 K": [0.055, 0.5, 4.4, 31]}, "conductivity_over_relaxation_time_by_axis_1e18_per_ohm_m_s": {"best conducting": {"300 K": [0.17, 1.5, 10, 52], "600 K": [0.12, 1.1, 8.7, 49], "900 K": [0.094, 0.84, 7.2, 45]}, "second": {"300 K": [0.07, 0.64, 5.0, 33], "600 K": [0.054, 0.53, 4.6, 31], "900 K": [0.048, 0.44, 4.0, 29]}, "third": {"300 K": [0.026, 0.24, 2.0, 20], "600 K": [0.022, 0.22, 2.1, 20], "900 K": [0.024, 0.21, 2.1, 20]}}, "undoped_seebeck_coefficient_microvolt_per_K": {"600 K": -305, "900 K": -254}, "undoped_seebeck_coefficient_with_scattering_by_density_of_states_microvolt_per_K": {"600 K": -516, "900 K": -362}, "undoped_seebeck_coefficient_by_axis_microvolt_per_K": {"best conducting": {"600 K": -248, "900 K": -250}, "second": {"600 K": -284, "900 K": -271}, "third": {"600 K": -496, "900 K": -243}}, "undoped_conductivity_over_relaxation_time_1e18_per_ohm_m_s": {"600 K": 0.00094, "900 K": 0.029}, "undoped_conductivity_over_relaxation_time_by_axis_1e18_per_ohm_m_s": {"best conducting": {"600 K": 0.0015, "900 K": 0.048}, "second": {"600 K": 0.00073, "900 K": 0.022}, "third": {"600 K": 0.00054, "900 K": 0.018}}, "undoped_carriers_of_each_sign_per_cm3": {"600 K": 4600000000000000.0, "900 K": 1.7e+17}, "fermi_level_below_the_valence_band_top_eV": {"300 K": [-0.04, 0.03, 0.15, 0.38], "600 K": [-0.16, -0.04, 0.12, 0.37], "900 K": [-0.31, -0.13, 0.07, 0.34]}, "conductivity_mass_in_electron_masses": {"300 K": [0.32, 0.35, 0.49, 0.8], "600 K": [0.44, 0.45, 0.55, 0.84], "900 K": [0.56, 0.57, 0.64, 0.9]}, "seebeck_mass_in_electron_masses": {"300 K": [0.36, 0.39, 0.57, 1.4], "600 K": [0.51, 0.54, 0.71, 1.4], "900 K": [0.73, 0.74, 0.87, 1.3]}, "highest_power_factor_over_relaxation_time_1e10_W_per_m_K2_s": {"300 K": 6.4, "600 K": 21, "900 K": 37}, "doping_at_that_power_factor_per_cm3": {"300 K": 7e+20, "600 K": 8e+20, "900 K": 8e+20}, "seebeck_coefficient_at_that_power_factor_microvolt_per_K": {"300 K": 49, "600 K": 87, "900 K": 118}, "with_a_coefficient_of_at_least_100_microvolt_per_K": {"highest_power_factor_over_relaxation_time_1e10_W_per_m_K2_s": {"300 K": 3.2, "600 K": 20}, "doping_at_that_power_factor_per_cm3": {"300 K": 5e+19, "600 K": 5e+20}, "seebeck_coefficient_at_that_power_factor_microvolt_per_K": {"300 K": 102, "600 K": 101}}, "gap_of_these_bands_eV": 0.83}, "ground_state": {"method": "r²SCAN+rVV10", "program": "dft", "energy_above_hull_meV_per_atom": 45, "magnetic_order": "none"}, "notes_on_the_results": {"notes": ["The bands are r²SCAN's, corrected by a fit to HSE06's own levels at 50 k-points. Near the edges the fit misses a point that is left out of it by about 6 meV, on average.", "The bands have a gap of 0.83 eV, against a gap of 0.44 eV in r²SCAN with spin–orbit coupling. HSE06 was made self-consistent on a thin k-mesh, which can widen a narrow gap by about 0.05 eV.", "Within 0.3 eV of their top, the valence bands have maxima at Γ (one valley), at a point near k = (0.97, 0, −0.42) (2 valleys, with one spin, 0.20 eV lower) and at a point near k = (0, 0.08, 0) (one valley, with one spin, 0.29 eV lower). Here k is in the reciprocal axes of the conventional cell. Valleys with a barrier of under 15 meV between them count as one. Where the coupling parts the spins, a valley that is named for a point may lie beside it.", "The undoped crystal's own electrons and holes change the coefficient by 10 μV/K or more up to 10¹⁸ per cm³ at 900 K, and the second set's often at heavier doping and lower temperature too. Those values hang on the gap, and on giving electrons and holes the same relaxation time.", "The undoped values hang on the gap, and the coefficient above all on the assumption that electrons and holes have the same relaxation time. At 600 K they hold only for a perfect crystal, since a real one's defects can outnumber so few carriers. At 300 K the gap is too wide for the sums to give them.", "The highest power factor is sought among the dopings of 10¹⁷ to 10²¹ per cm³ that give the coefficient the carriers' own sign, and leave the Fermi level within 0.5 eV of the gap. At 300 and 600 K its coefficient is under 100 μV/K in size, so the carriers' own conduction of heat would leave a poor thermoelectric.", "The remaining notes are on the crystal's structure and ground state.", "The crystal's relaxation moved far from the starting structure."]}, "run_times": {"this_property": ["r²SCAN single point, 2 runs (8 atoms): 20 s (36 k-points) and 98 s (180 k-points) on 4 vCPUs (Intel Xeon).", "r²SCAN single point with band energies, 2 runs (8 atoms, 100 k-points): 19 s (bands at 5 k-points) and 61 s (bands at 177 k-points) on 4 vCPUs (Intel Xeon).", "r²SCAN+SOC single point with band energies, 10 runs (8 atoms, 75 k-points): from 17 s (bands at 4 k-points) to 51 s (bands at 74 k-points) on 16 vCPUs (AMD EPYC), summing to 5.9 min.", "Gaussian-process model of a hybrid's correction to the bands, 4 runs: 2 s each on 4 vCPUs (AMD EPYC), summing to 8 s.", "HSE06+SOC single point with band energies, 3 runs (8 atoms, 16 k-points, light settings): from 3.4 min (bands at 12 k-points) to 4.7 min (bands at 18 k-points) on 16 vCPUs (AMD EPYC), summing to 12 min.", "BoltzTraP2, band interpolation and Boltzmann transport (8 atoms, 10 bands, 380 irreducible k-points): 20 s on 4 vCPUs (AMD EPYC).", "BoltzTraP2, band interpolation and search for valleys (8 atoms, 10 bands, 380 irreducible k-points): 14 s on 4 vCPUs (AMD EPYC).", "Together these used 5.1 vCPU-hours."]}}